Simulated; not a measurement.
{"formula": "Mg5(BO3)3F", "space_group": "Pnma", "property": "effective masses", "method": {"name": "r²SCAN without spin–orbit coupling or phonons, as the bare bands' conductivity masses, averaged over each edge's carriers at 300 K", "program": "The DFT code and BoltzTraP2 26.3.1", "known_error": "We have no test on bands as narrow as its holes', whose masses depend strongly on the functional, and whose real carriers often hop as small polarons, while in our tests the electrons' masses of 12 semiconductors were 8% off HSE06's."}, "notes": ["A carrier's mass is the harmonic mean over directions.", "The distance to the next band is the least at one k-point, among the states within 0.1 eV of the edge.", "Coordinates of k are in the reciprocal axes of the conventional cell.", "The remaining notes are on the crystal's structure and ground state.", "The gap in r²SCAN is typically 20 to 30% too narrow, by our tests."], "structure": {"cell": {"a": 10.046, "b": 14.822, "c": 4.528}, "sites": [["Mg", "4c", 0.0808, 0.25, 0.0027], ["Mg", "8d", 0.1312, 0.0571, 0.4996], ["Mg", "8d", 0.1515, 0.6487, 0.4891], ["B", "4c", 0.2223, 0.25, 0.4538], ["B", "8d", 0.0743, 0.576, 0.0354], ["O", "4c", 0.2537, 0.25, 0.7486], ["O", "8d", 0.0079, 0.1352, 0.8112], ["O", "8d", 0.0542, 0.5546, 0.7431], ["O", "8d", 0.1845, 0.5455, 0.194], ["O", "8d", 0.2007, 0.171, 0.2975], ["F", "4c", 0.4427, 0.25, 0.1849]], "relaxed_in": "r²SCAN", "starting_structure": "a calculated one from the Materials Project"}, "values": {"electron_mass_mₑ": 0.48, "electron_masses_by_direction_mₑ": {"along b": 0.45, "along a": 0.46, "along c": 0.53}, "electron_density_of_states_mass_mₑ": 0.48, "effective_density_of_conduction_states_at_300_K_per_cm3": 8.3e+18, "conduction_bottom_at": "Γ", "distance_to_the_next_conduction_band_eV": 0.68, "hole_mass_mₑ": 5.1, "hole_masses_by_direction_mₑ": {"along c": 2.3, "along a": 12, "along b": 16}, "hole_density_of_states_mass_mₑ": 7.2, "effective_density_of_valence_states_at_300_K_per_cm3": 4.9e+20, "valence_top_at": "near k = (0, 0, 0.44)", "distance_to_the_next_valence_band_eV": 0.0}, "ground_state": {"method": "r²SCAN", "program": "dft", "energy_above_hull_meV_per_atom": 0, "magnetic_order": "none"}, "run_times": {"this_property": ["r²SCAN single point with band energies, 6 runs (72 atoms, 16 k-points): from 34 s (bands at 22 k-points) to 3.0 min (bands at 130 k-points) on 16 vCPUs (AMD EPYC), summing to 9.9 min.", "BoltzTraP2, band interpolation and Boltzmann transport (72 atoms, 14 bands, 418 irreducible k-points): 8 s on 4 vCPUs (AMD EPYC).", "Together these used 2.7 vCPU-hours."]}}